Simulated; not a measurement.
{"formula": "Y4Ga2O", "space_group": "I4/mmm", "property": "relaxed structure and formation energy", "method": {"name": "r²SCAN", "program": "dft", "known_error": "On alloys and other crystals with few anions or none in our tests, it missed measured formation enthalpies by 0.05 eV per atom and volumes by 1.5% on average. Its competing phases and elements may have used any of our builds. Put on one zero, their energies agreed within 0.13 meV per atom in nine of ten, but about one magnetic run in fifty ended in another state."}, "notes": ["A learned potential took the relaxation's first steps, and DFT finished it. No distortion of lower symmetry was looked for, except any that an order of spins or orbitals brings, so the crystal may be unstable against one.", "The hull is built from a list of measured and predicted phases of these elements, in the same method. Most of those were relaxed by a learned potential and then loosely by DFT, which in a few left the potential's cell as it was.", "In our tests the cohesive energies of 22 transition metals missed by 0.4 eV per atom on average, and a compound carries its elements' errors in proportion.", "The states at the Fermi level are averaged over about 0.1 eV.", "A label such as Y1 counts that element's sites, in the structure's order.", "The formation energy is relative to hcp Y (ferromagnetic in r²SCAN, unlike the real metal; the moments lower that metal by about 40 meV per Y atom), α-Ga and O₂ molecules.", "Our list of phases has no other structure of this formula, so none was compared."], "values": {"formation_energy_eV_per_atom": -1.319, "energy_above_hull_meV_per_atom": 69, "cohesive_energy_eV_per_atom": 4.89, "band_gap_eV": 0.0, "states_at_fermi_level_per_eV_per_atom": 0.25, "unenhanced_sommerfeld_coefficient_mJ_per_K2_per_mol_of_atoms": 0.6, "density_g_per_cm3": 5.26, "volume_Å3_per_atom": 23.07, "magnetic_order": "none", "dimensions_of_bonding": 3, "is_polar": false, "nearest_neighbours_Å": {"Y–O": 2.27, "Y–Ga": 2.98}, "neighbours": {"Y1": "2 O at 2.27 Å (180° apart), 4 Ga at 3.11 Å and 8 Y (4 at 3.21 and 4 at 3.56 Å)", "Y2": "1 O at 2.75 Å, 5 Ga (1 at 2.98 and 4 at 3.26 Å) and 4 Y at 3.56 Å", "Ga": "9 Y (1 at 2.98, 4 at 3.11 and 4 at 3.26 Å)", "O": "6 Y (4 at 2.27 and 2 at 2.75 Å) [OY₆ octahedron, uneven bonds]"}, "lowest_mixture_of_other_formulas": [{"formula": "Y3Ga2", "space_group": "I4/mcm", "share_of_atoms": 0.714, "formation_energy_eV_per_atom": -0.653, "structure_is_from": "the Materials Project"}, {"formula": "Y2O3", "space_group": "Ia-3", "share_of_atoms": 0.238, "formation_energy_eV_per_atom": -3.871, "structure_is_from": "the Materials Project"}, {"formula": "Y", "share_of_atoms": 0.048}], "energy_above_that_mixture_meV_per_atom": 69}, "structure": {"cell": {"a": 4.533, "c": 15.716}, "sites": [["Y", "4c", 0, 0.5, 0], ["Y", "4e", 0, 0, 0.1748], ["Ga", "4e", 0, 0, 0.3645], ["O", "2a", 0, 0, 0]], "relaxed_in": "r²SCAN", "before_relaxation": {"source": "a calculated one from the Alexandria database", "space_group": "I4/mmm", "cell": {"a": 4.561, "c": 15.74}, "sites": [["Y", "4c", 0, 0.5, 0], ["Y", "4e", 0, 0, 0.1752], ["Ga", "4e", 0, 0, 0.3645], ["O", "2a", 0, 0, 0]]}}, "notes_on_the_results": {"notes": ["No lower state came from starting with parallel spins.", "It has no gap, as the valence and conduction bands overlap, by at least 0.56 eV."]}, "run_times": {"relaxation_and_ground_state": ["The learned potential PET-MAD, first guess at the structure, which DFT may not use (7 atoms): 16 s on 4 vCPUs (AMD EPYC).", "r²SCAN single point, 5 runs (7 atoms): from 8 s (243 k-points, light settings) to 13 s (576 k-points) on 4 vCPUs (AMD EPYC), summing to 56 s.", "r²SCAN relaxation (7 atoms, 243 k-points, 5 steps): 12 s on 4 vCPUs (AMD EPYC).", "r²SCAN single point with band energies, 3 runs (7 atoms, 288 k-points): from 8 s (bands at 21 k-points) to 13 s (bands at 25 k-points) on 4 vCPUs (AMD EPYC), summing to 33 s.", "r²SCAN single point with band energies (7 atoms, 288 k-points, bands at 546 k-points): 10 s on 16 vCPUs (AMD EPYC).", "Together these used 10 vCPU-minutes."]}}